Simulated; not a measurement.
{"formula": "BaVO3", "space_group": "Pm-3m", "property": "core-level binding energy in X-ray photoemission", "of": {"line": "O 1s"}, "method": {"name": "r²SCAN+U (U = 1 eV on V) without the valence electrons' spin–orbit coupling, with a core electron lifted to the Fermi level on one atom in a supercell of 40 atoms, and the valence electrons relaxed (ΔSCF)", "program": "dft", "known_error": "We have set no line with a U against a measurement. Without one, r²SCAN's own energies in crystals with a gap were usually too high, by up to 1.3 eV for a 1s line and 3.8 for others."}, "notes": ["The spins were started in the crystal's ferromagnetic order.", "The energies are the calculation's own, with no measured line to set their scale. In the supercell, the DFT code's search for a lower state of the electrons was off. Satellites, vibrations and surfaces are left out.", "The remaining notes are on the crystal's structure and ground state.", "A real form can lie above another if it is made at high pressure or temperature. DFT can also misrank two forms, as r²SCAN puts rutile above anatase, and hcp Co above bcc.", "r²SCAN+U can choose the wrong magnetic order, or give one to a crystal that really has none.", "A U can give moments to a compound with one d electron that really has none, as it does the metal SrVO₃, and VO₂, whose ions really pair."], "caution": "Some of these results are doubtful; see the notes after them.", "structure": {"cell": {"a": 3.939}, "sites": [["Ba", "1a", 0, 0, 0], ["V", "1b", 0.5, 0.5, 0.5], ["O", "3c", 0, 0.5, 0.5]], "relaxed_in": "r²SCAN+U (U = 1 eV on V)", "starting_structure": "a calculated one from the Materials Project"}, "values": {"binding_energy_from_the_fermi_level_eV": null, "counted_from": "the Fermi level"}, "ground_state": {"method": "r²SCAN+U", "program": "dft", "energy_above_hull_meV_per_atom": 95, "magnetic_order": "ferromagnetic"}, "notes_on_the_results": {"notes": ["A magnetic oxide or halide that has no gap here may be a false metal, whose orbitals can rearrange throughout the supercell once the hole lowers the symmetry, and so make the hole too cheap. A check of that in a cell of another size gave no result, so these numbers aren't counted as this crystal's values.", "These are the figures that aren't counted. O 528.49 eV.", "The remaining notes are on the crystal's structure and ground state.", "Another structure of this formula, one from the Materials Project in space group C2, lies 29 meV per atom below the crystal.", "The lowest calculated mixture of competing phases rests on the fitted energy of V, with which that metal's compounds are usually off by 0.1 eV for each of its atoms, and seldom by over 0.3. Alloys and other metal-rich compounds of V are left out in r²SCAN+U, and one of them might lower the mixture.", "The V ions lie on a symmetry axis and, by a rough count from the net moment, may have their d level partly filled, and no run started from a Jahn–Teller distortion that alternates from ion to ion. So r²SCAN+U could have missed a gap that needs such a distortion, or an order of the orbitals or charges.", "The crystal comes out as a metal with its U, which suits insulators: a U favours moments, and an order of charges or orbitals that would open a gap can be missed."]}, "run_times": {"this_property": ["r²SCAN+U single point (5 atoms, 432 k-points, spin-polarised): 8 s on 4 vCPUs (AMD EPYC).", "r²SCAN+U ΔSCF core-level binding energy from a ground state and a core-hole run (40 atoms, 54 k-points, spin-polarised): 87 s on 16 vCPUs (AMD EPYC).", "r²SCAN single point (5 atoms, 432 k-points, spin-polarised): 6 s on 4 vCPUs (AMD EPYC).", "r²SCAN ΔSCF core-level binding energy from a ground state and a core-hole run (40 atoms, 54 k-points, spin-polarised): 76 s on 16 vCPUs (AMD EPYC).", "r²SCAN+U ΔSCF core-level binding energy from a ground state and a core-hole run, with its SCF unconverged (20 atoms, 5×5×5 k-mesh, spin-polarised): 70 s on 16 vCPUs (AMD EPYC).", "Together these used 63 vCPU-minutes."]}}